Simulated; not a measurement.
{"formula": "Tl2NbSCl5", "space_group": "I4mm", "property": "effective masses", "method": {"name": "r²SCAN+rVV10 without spin–orbit coupling or phonons, as the bare bands' conductivity masses, averaged over each edge's carriers at 300 K", "program": "The DFT code and BoltzTraP2 26.3.1", "known_error": "In our tests against HSE06 with spin–orbit coupling, r²SCAN's mean masses were 8% off for the electrons of 12 semiconductors and 13% off for the holes of nine, which were mostly too light."}, "notes": ["A carrier's mass is the harmonic mean over directions.", "The distance to the next band is the least at one k-point, among the states within 0.1 eV of the edge.", "Coordinates of k are in the reciprocal axes of the conventional cell.", "The remaining notes are on the crystal's structure and ground state.", "The gap of a halide in r²SCAN+rVV10 is typically 25 to 35% too narrow, by our tests."], "structure": {"cell": {"a": 6.788, "c": 10.201}, "sites": [["Tl", "4b", 0, 0.5, 0], ["Nb", "2a", 0, 0, 0.2327], ["S", "2a", 0, 0, 0.0169], ["Cl", "2a", 0, 0, 0.4907], ["Cl", "8c", 0.248, 0.248, 0.2594]], "relaxed_in": "r²SCAN+rVV10", "starting_structure": "a calculated one from the Alexandria database"}, "values": {"electron_mass_mₑ": 1.6, "electron_masses_by_direction_mₑ": {"in the ab plane": 1.1, "along c": 8.5}, "electron_density_of_states_mass_mₑ": 2.1, "effective_density_of_conduction_states_at_300_K_per_cm3": 7.5e+19, "conduction_bottom_at": "Γ", "distance_to_the_next_conduction_band_eV": 0.34, "hole_mass_mₑ": 0.94, "hole_masses_by_direction_mₑ": {"in the ab plane": 0.73, "along c": 2.1}, "hole_density_of_states_mass_mₑ": 1.5, "effective_density_of_valence_states_at_300_K_per_cm3": 4.5e+19, "valence_top_at": "zone-boundary point k = (0.5, 0.5, 0)", "distance_to_the_next_valence_band_eV": 0.02}, "ground_state": {"method": "r²SCAN+rVV10", "program": "dft", "energy_above_hull_meV_per_atom": 0, "magnetic_order": "none"}, "run_times": {"this_property": ["r²SCAN+rVV10 single point with band energies (9 atoms, 75 k-points, bands at 30 k-points): 10 s on 4 vCPUs (Intel Xeon).", "r²SCAN+rVV10 single point with band energies, 4 runs (9 atoms, 75 k-points): from 10 s (bands at 166 k-points) to 13 s (bands at 320 k-points) on 16 vCPUs (AMD EPYC), summing to 46 s.", "BoltzTraP2, band interpolation and Boltzmann transport (9 atoms, 6 bands, 354 irreducible k-points): 4 s on 4 vCPUs (AMD EPYC).", "Together these used 13 vCPU-minutes."]}}